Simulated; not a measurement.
{"formula": "Hf2Nb2Zn", "space_group": "I4/mmm", "property": "phonon-limited electrical resistivity", "method": {"name": "Harmonic phonons and their coupling to the electrons by linear response in PBEsol, with spin–orbit coupling, and then the Boltzmann equation, whose result our own script scales to the converged plasma energy", "program": "dft", "known_error": "In our tests on 16 heavy metals it gave 0.6 to 1.3 times the measured resistivities, and typically 0.85 times."}, "notes": ["The mesh of phonons stands for a supercell 14 Å wide. The electrons' smearing of 0.4 eV, with which the phonons were calculated, can hide a weak charge-density wave. For the sums over the Fermi surface, the phonons and their coupling were interpolated onto a much denser mesh.", "The resistivity that is given without an axis is the inverse of the conductivity's mean over directions, the mean free path is a mean too, and the plasma energy a root mean square.", "In our tests on 19 superconductors, which were without spin–orbit coupling, λ in PBEsol missed the value inferred from experiment by a factor of 1.4 on average.", "It's in PBEsol since we don't run r²SCAN's linear response with spin–orbit coupling."], "caution": "Some of these results are doubtful; see the notes after them.", "values": {"resistivity_300K_microohm_cm": 34, "resistivity_by_axis_300K_microohm_cm": {"a": 26, "c": 83}, "resistivity_rise_300K_percent_per_K": 0.36, "resistivity_77K_microohm_cm": 5.9, "resistivity_of_8nm_wire_along_best_of_three_axes_300K_microohm_cm": 33, "current_weighted_mean_free_path_300K_nm": 2.6, "drude_lifetime_300K_fs": 5.5, "electronic_thermal_conductivity_by_wiedemann_franz_300K_W_per_m_K": 21, "plasma_energy_eV": 5.1, "plasma_energy_by_axis_eV": {"a": 5.8, "c": 3.2}, "root_mean_square_fermi_speed_1e6_m_per_s": 0.4, "states_of_both_spins_at_fermi_level_per_eV_per_atom": 1.12, "electron_phonon_coupling_lambda": 0.81, "transport_electron_phonon_coupling": 0.79, "phonon_energy_below_which_half_of_the_transport_coupling_lies_meV": 15, "phonon_energy_below_which_half_of_the_resistivity_at_77K_lies_meV": 12}, "structure": {"cell": {"a": 3.358, "c": 16.661}, "sites": [["Hf", "4e", 0, 0, 0.4005], ["Nb", "4e", 0, 0, 0.2055], ["Zn", "2a", 0, 0, 0]], "relaxed_in": "r²SCAN", "starting_structure": "a calculated one from the Alexandria database"}, "ground_state": {"method": "r²SCAN", "program": "dft", "energy_above_hull_meV_per_atom": 10, "magnetic_order": "none"}, "notes_on_the_results": {"notes": ["The values aren't for the structure given, but for the one to which it relaxes again in PBEsol without spin–orbit coupling, where its volume is 2.8% smaller.", "The density of states is averaged over much less than 0.1 eV, and a mean over that range differs from it.", "In μΩ cm, the resistivity is 1207 times the transport coupling, λ_tr, over the square of the plasma energy in eV, times 0.97 for how fully 300 K excites the phonons, and times 0.97 for the rest: the current favours the states that scatter least, and the bands change within kT of the Fermi level. The rise with temperature and the value at 77 K are by Ziman's formula, which at 77 K lay 10 to 80% above the full Boltzmann equation in our tests.", "The mean free path is so short that a real crystal's resistivity would begin to saturate, below the value given. The wire is a square one along a, the best of three directions at right angles, whose walls scatter every electron diffusely. Wires in other directions may differ: in our two tests on cubic metals, they gave up to 7% more in NiAl, and about twice as much in ReO₃.", "The mean free path isn't scaled to the converged plasma energy, and its convergence with the mesh for the Fermi surface wasn't checked. With an eighth of the points on the mesh for the Fermi surface, the resistivity comes out within 1%, and changes by up to 3% along single directions, and the wire's differs by under 1%. The full mesh's density of states is within 3% of the converged one. The phonons' own mesh wasn't refined. The phonons were calculated directly at none of the wavevectors that would double the primitive cell, so an instability there could be missed."]}, "run_times": {"this_property": ["PBEsol single point, 2 runs (5 atoms): 5 s (100 k-points) and 12 s (1,125 k-points) on 4 vCPUs (Intel Xeon).", "PBEsol relaxation, 2 runs (5 atoms): 17 s (512 k-points, 6 steps) and 27 s (1,125 k-points, 5 steps) on 4 vCPUs (Intel Xeon).", "PBEsol+SOC DFPT electron–phonon coupling with its ground state, Boltzmann resistivity and Eliashberg equations (5 atoms, 200 k-points, 25-point q-mesh, 5,400-point fine k- and q-mesh): 37 min on 60 vCPUs (Intel Xeon).", "Together these used 37 vCPU-hours."]}}